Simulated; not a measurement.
{"formula": "Zr3CBi", "space_group": "Cmcm", "property": "plasma frequency and Fermi velocity", "method": {"name": "r²SCAN", "program": "The DFT code and BoltzTraP2 26.3.1", "known_error": "In our tests on 28 metals, its plasma frequencies missed the measured ones by 13% in the median and were mostly too high, most of all in the magnets Fe and FeSn, at 1.7 and 2.6 times the measured."}, "notes": ["BoltzTraP2 interpolated the bands from 197 irreducible k-points. The sums over the Fermi surface are at 300 K, without spin–orbit coupling. The plasma frequency is Drude's, unscreened. All electrons are taken to have one mean free path λ, which isn't calculated. Correlations that make electrons heavier are left out."], "structure": {"cell": {"a": 3.588, "b": 12.021, "c": 9.047}, "sites": [["Zr", "4c", 0, 0.0451, 0.25], ["Zr", "8f", 0, 0.3803, 0.0463], ["C", "4a", 0, 0, 0], ["Bi", "4c", 0, 0.7464, 0.25]], "relaxed_in": "r²SCAN", "starting_structure": "a calculated one from the Open Quantum Materials Database"}, "values": {"plasma_frequency_eV": 3.05, "rms_fermi_velocity_1e5_m_per_s": 3.88, "resistivity_times_mean_free_path_1e-16_ohm_m2": 22.4, "lowest_plasma_frequency_eV": 2.43, "highest_plasma_frequency_eV": 3.67, "resistivity_times_mean_free_path_along_best_axis_1e-16_ohm_m2": 15.6, "resistivity_times_mean_free_path_along_worst_axis_1e-16_ohm_m2": 35.0}, "ground_state": {"method": "r²SCAN", "program": "dft", "energy_above_hull_meV_per_atom": 0, "magnetic_order": "none"}, "notes_on_the_results": {"notes": ["The plasma frequency is 3.67 eV along a, 2.91 along c and 2.43 along b, with a root mean square of 3.05. On their own k-mesh, these sums have 0.46 states per eV and atom at the Fermi level.", "The resistivity times λ is 15.6 × 10⁻¹⁶ Ω m² along a, 24.1 along c and 35.0 along b, with a harmonic mean of 22.4."]}, "run_times": {"this_property": ["r²SCAN single point with band energies, 3 runs (10 atoms, 288 k-points): from 12 s (bands at 88 k-points) to 20 s (bands at 320 k-points) on 16 vCPUs (AMD EPYC), summing to 45 s.", "BoltzTraP2, band interpolation and Boltzmann transport, 2 runs (10 atoms): 3 s (7 bands, 88 irreducible k-points) and 3 s (8 bands, 197 irreducible k-points) on 4 vCPUs (AMD EPYC).", "Together these used 12 vCPU-minutes."]}}